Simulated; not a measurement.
{"formula": "InAlO2", "space_group": "R-3m", "property": "shifts of the vibrations at Γ with pressure", "method": {"name": "harmonic modes at Γ, from force constants by perturbation theory in r²SCAN, in cells with 2% less and more volume, with the shape and atoms relaxed", "program": "The DFT code, with our own scripts for the modes and their slopes", "known_error": "In our only test on a metal, Sb, the slope was nearly twice the measured one, while in 14 insulators without moments, half of 62 measured slopes, all under 10 cm⁻¹ per GPa, were met within 0.4."}, "notes": ["A Grüneisen parameter is −d ln ν/d ln V, and a slope is that times the frequency over the bulk modulus, both at zero pressure and 0 K.", "In our tests, two codes' Grüneisen parameters differed by up to 0.15 for lines above 170 cm⁻¹, and mostly by up to 0.4 for those from 90 to 150, and none under 90 was compared. For a line near 90 cm⁻¹ that pressure softens fast, they were −5.9 and −4.4.", "In our tests on 20 non-magnetic metals in r²SCAN, 1.5 times the k-points along each axis changed the highest line's Grüneisen parameter by 3% or less in 18, and by 10 and 14% in the other two.", "The k-points can move a metal's low modes far: in our tests a denser mesh raised one by half in one metal, and made a large imaginary one real in another."], "caution": "Some of these results are doubtful; see the notes after them.", "values": {"highest_mode_slope_cm-1_per_GPa": 4.9, "highest_mode_gruneisen_parameter": 1.2, "least_gruneisen_parameter_of_modes_from_50_cm-1": -1.0, "modes": [{"frequency_cm-1": 85, "symmetry": "Eu", "allowed_in": "infrared", "gruneisen_parameter": -1.0, "slope_cm-1_per_GPa": -0.5, "kinetic_energy_and_motion": "In 34%, O 34%, Al 33%"}, {"frequency_cm-1": 262, "symmetry": "A2u", "allowed_in": "infrared", "gruneisen_parameter": 3.33, "slope_cm-1_per_GPa": 5.2, "kinetic_energy_and_motion": "O 49%, In 33%, Al 18%"}, {"frequency_cm-1": 417, "symmetry": "Eg", "allowed_in": "Raman", "gruneisen_parameter": 1.15, "slope_cm-1_per_GPa": 2.9, "kinetic_energy_and_motion": "O 100%"}, {"frequency_cm-1": 455, "symmetry": "Eu", "allowed_in": "infrared", "gruneisen_parameter": 1.91, "slope_cm-1_per_GPa": 5.2, "kinetic_energy_and_motion": "Al 52%, O 48%; stretches Al–O"}, {"frequency_cm-1": 606, "symmetry": "A2u", "allowed_in": "infrared", "gruneisen_parameter": 1.0, "slope_cm-1_per_GPa": 3.6, "kinetic_energy_and_motion": "Al 67%, O 32%; stretches Al–O"}, {"frequency_cm-1": 685, "symmetry": "A1g", "allowed_in": "Raman", "gruneisen_parameter": 1.2, "slope_cm-1_per_GPa": 4.9, "kinetic_energy_and_motion": "O 100%"}], "bulk_modulus_GPa": 168, "percent_change_of_axes_for_1_percent_of_volume": {"a": 0.36, "c": 0.29}}, "structure": {"cell": {"a": 2.897, "c": 19.326}, "sites": [["In", "3a", 0, 0, 0], ["Al", "3b", 0, 0, 0.5], ["O", "6c", 0, 0, 0.117]], "relaxed_in": "r²SCAN", "starting_structure": "a calculated one from the Alexandria database"}, "ground_state": {"method": "r²SCAN", "program": "dft", "energy_above_hull_meV_per_atom": 66, "magnetic_order": "none"}, "notes_on_the_results": {"notes": ["If it's really a metal, free electrons largely hide the infrared lines.", "A separate calculation of its harmonic spectrum, by frozen waves, found no imaginary mode at its own wavevectors.", "The remaining notes are on the crystal's structure and ground state.", "The ground state's bands, in r²SCAN, touch or overlap only slightly, and that functional can close a real gap."]}, "run_times": {"this_property": ["r²SCAN relaxation in a fixed cell, 5 runs (4 atoms, 1,024 k-points): from 9 s (3 steps) to 15 s (2 steps) on 4 vCPUs (Intel Xeon), summing to 62 s.", "r²SCAN DFPT Γ-point phonons with their ground state, 3 runs (4 atoms, 5,488 k-points): 8.0 to 10 min each on 16 vCPUs (Intel Xeon), summing to 27 min.", "Together these used 7.2 vCPU-hours."]}}